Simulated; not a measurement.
{"material": "amorphous Ta₀.₆Hf₀.₄O₂.₃ on 4H-SiC", "family": "amorphous insulators on GaN and silicon carbide", "design": {"channel": "4H-SiC", "host": "Ta", "guest": "Hf", "share": 0.4, "nitrogen": 0}, "what": "one periodic stack of amorphous Ta₀.₆Hf₀.₄O₂.₃ and 4H-SiC(0001), with two interfaces", "formula": "Hf12Ta18C120H24O81Si120", "method": "Quenched from the melt with the learned potential PET-MAD, and partly relaxed in r²SCAN with the channel's inner planes held. The barriers use this stack's line-up, HSE06 edges for the channel, and dielectric-dependent PBE0 edges for the vibrating glass. The channel is two mirrored halves, whose backs are capped with hydrogen and face each other across a gap.", "check_against_measurements": {"summary": "Barriers for holes were compared with 18 photoemission values from three groups, mostly of simple oxides on GaN. A change of insulator within one group's values was 0.63 eV off, against 1.03 eV for predicting no change, but among the metal oxides alone it was hardly better than predicting no change. Barriers for electrons failed the same check (1.6 eV off, no better than no change), and oxynitrides, the interface's own dipole and the other properties are unchecked.", "properties": {"barrier for holes": {"bar": "missed, with an error in a change of 0.63 eV, where 0.5 was allowed and predicting no change gives 1.03", "least_change_taken_as_resolved": "0.65 eV"}}, "failed": {"barrier for electrons": "an error in a change of 1.63 eV, against a bar of 0.50 and 1.60 for predicting no change"}}, "known_limit": "Against 12 measured cases on GaN and SiC, ten of this method's conduction edges were within about 0.8 eV, as often high as low. MgO's was about 3 eV too low, and that of an oxide of Al and Ti 1.5 eV too high. So a change in the barrier for electrons between insulators was no better than predicting none.", "caveats": ["By our own rule, a cell is partly crystallised if its cations' strongest Bragg peak is over half a perfect crystal's. Glassy ones have 0.15 to 0.4 of it, and some lie between.", "The hybrid's gaps of these glasses can miss those of real films by about 2 eV either way. Silica's is 9.9 eV against a measured 8.9 (Afanas'ev and Stesmans, 2000), and MgO's barriers on GaN are 2.3 eV for holes and 0.1 for electrons, against a measured 1.2 and 2.8 (Supardan and colleagues, 2019)."], "quench_ps": 13.8, "partly_crystallised": false, "strongest_bragg_peak_of_the_cations": 0.47, "barriers_ev": {"electrons": 0.585, "holes": 1.912}, "r2scan_gap_at_one_k_point_ev": 2.414, "largest_force_left_ev_angstrom": 0.095, "structure_from_learned_potential": {"lattice_angstrom": [[9.228, 5.328, 0.0], [-9.228, 5.328, 0.0], [0.0, 0.0, 47.217]], "sites_fractional": [["Si", 0.9957, 0.4968, 0.5818], ["Si", 0.1655, 0.8354, 0.5801], ["Si", 0.9985, 0.0018, 0.5802], ["Si", 0.1632, 0.3336, 0.5817], ["Si", 0.3298, 0.6676, 0.5793], ["Si", 0.3317, 0.1736, 0.5802], ["Si", 0.4943, 0.5006, 0.579], ["Si", 0.6673, 0.8359, 0.5812], ["Si", 0.498, 0.0016, 0.5803], ["Si", 0.6643, 0.3366, 0.5791], ["Si", 0.8276, 0.6607, 0.5822], ["Si", 0.8286, 0.1661, 0.5803], ["C", 0.1622, 0.6667, 0.5675], ["C", 0.3324, 0.0038, 0.5677], ["C", 0.1644, 0.1691, 0.5669], ["C", 0.3275, 0.5002, 0.5667], ["C", 0.4995, 0.8348, 0.5674], ["C", 0.4974, 0.3355, 0.5662], ["C", 0.665, 0.6681, 0.5681], ["C", 0.8317, 0.0009, 0.5672], ["C", 0.6632, 0.1671, 0.5671], ["C", 0.8334, 0.5006, 0.5669], ["C", 0.996, 0.8312, 0.5683], ["C", 0.9971, 0.332, 0.5679], ["Si", 0.1652, 0.6663, 0.5273], ["Si", 0.3333, 0.0009, 0.5272], ["Si", 0.1662, 0.1675, 0.5271], ["Si", 0.3318, 0.4996, 0.5269], ["Si", 0.5003, 0.8336, 0.5271], ["Si", 0.4993, 0.3335, 0.5267], ["Si", 0.6668, 0.6672, 0.5275], ["Si", 0.8331, 0.0002, 0.5272], ["Si", 0.666, 0.1665, 0.527], ["Si", 0.8339, 0.5006, 0.5272], ["Si", 0.999, 0.8323, 0.5276], ["Si", 0.9996, 0.333, 0.5275], ["C", 0.1667, 0.5, 0.5138], ["C", 0.3333, 0.8333, 0.5138], ["C", 0.1667, 1.0, 0.5138], ["C", 0.3333, 0.3333, 0.5138], ["C", 0.5, 0.6667, 0.5138], ["C", 0.5, 0.1667, 0.5138], ["C", 0.6667, 0.5, 0.5138], ["C", 0.8333, 0.8333, 0.5138], ["C", 0.6667, 1.0, 0.5138], ["C", 0.8333, 0.3333, 0.5138], ["C", 0.0, 0.6667, 0.5138], ["C", 0.0, 0.1667, 0.5138], ["Si", 0.1667, 0.5, 0.4737], ["Si", 0.3333, 0.8333, 0.4737], ["Si", 0.1667, 1.0, 0.4737], ["Si", 0.3333, 0.3333, 0.4737], ["Si", 0.5, 0.6667, 0.4737], ["Si", 0.5, 0.1667, 0.4737], ["Si", 0.6667, 0.5, 0.4737], ["Si", 0.8333, 0.8333, 0.4737], ["Si", 0.6667, 1.0, 0.4737], ["Si", 0.8333, 0.3333, 0.4737], ["Si", 0.0, 0.6667, 0.4737], ["Si", 0.0, 0.1667, 0.4737], ["C", 0.1667, 0.6667, 0.4604], ["C", 0.3333, 0.0, 0.4604], ["C", 0.1667, 0.1667, 0.4604], ["C", 0.3333, 0.5, 0.4604], ["C", 0.5, 0.8333, 0.4604], ["C", 0.5, 0.3333, 0.4604], ["C", 0.6667, 0.6667, 0.4604], ["C", 0.8333, 0.0, 0.4604], ["C", 0.6667, 0.1667, 0.4604], ["C", 0.8333, 0.5, 0.4604], ["C", 0.0, 0.8333, 0.4604], ["C", 0.0, 0.3333, 0.4604], ["Si", 0.1667, 0.6667, 0.4204], ["Si", 0.3333, 0.0, 0.4204], ["Si", 0.1667, 0.1667, 0.4204], ["Si", 0.3333, 0.5, 0.4204], ["Si", 0.5, 0.8333, 0.4204], ["Si", 0.5, 0.3333, 0.4204], ["Si", 0.6667, 0.6667, 0.4204], ["Si", 0.8333, 0.0, 0.4204], ["Si", 0.6667, 0.1667, 0.4204], ["Si", 0.8333, 0.5, 0.4204], ["Si", 0.0, 0.8333, 0.4204], ["Si", 0.0, 0.3333, 0.4204], ["C", 1.0, 0.5, 0.4072], ["C", 0.1667, 0.8333, 0.4072], ["C", 0.0, 0.0, 0.4072], ["C", 0.1667, 0.3333, 0.4072], ["C", 0.3333, 0.6667, 0.4072], ["C", 0.3333, 0.1667, 0.4072], ["C", 0.5, 0.5, 0.4072], ["C", 0.6667, 0.8333, 0.4072], ["C", 0.5, 1.0, 0.4072], ["C", 0.6667, 0.3333, 0.4072], ["C", 0.8333, 0.6667, 0.4072], ["C", 0.8333, 0.1667, 0.4072], ["Si", 1.0, 0.5, 0.3671], ["Si", 0.1667, 0.8333, 0.3671], ["Si", 0.0, 0.0, 0.3671], ["Si", 0.1667, 0.3333, 0.3671], ["Si", 0.3333, 0.6667, 0.3671], ["Si", 0.3333, 0.1667, 0.3671], ["Si", 0.5, 0.5, 0.3671], ["Si", 0.6667, 0.8333, 0.3671], ["Si", 0.5, 1.0, 0.3671], ["Si", 0.6667, 0.3333, 0.3671], ["Si", 0.8333, 0.6667, 0.3671], ["Si", 0.8333, 0.1667, 0.3671], ["C", 0.1667, 0.6667, 0.3537], ["C", 0.3333, 0.0, 0.3537], ["C", 0.1667, 0.1667, 0.3537], ["C", 0.3333, 0.5, 0.3537], ["C", 0.5, 0.8333, 0.3537], ["C", 0.5, 0.3333, 0.3537], ["C", 0.6667, 0.6667, 0.3537], ["C", 0.8333, 0.0, 0.3537], ["C", 0.6667, 0.1667, 0.3537], ["C", 0.8333, 0.5, 0.3537], ["C", 0.0, 0.8333, 0.3537], ["C", 0.0, 0.3333, 0.3537], ["H", 0.1667, 0.6667, 0.3311], ["H", 0.3333, 0.0, 0.3311], ["H", 0.1667, 0.1667, 0.3311], ["H", 0.3333, 0.5, 0.3311], ["H", 0.5, 0.8333, 0.3311], ["H", 0.5, 0.3333, 0.3311], ["H", 0.6667, 0.6667, 0.3311], ["H", 0.8333, 0.0, 0.3311], ["H", 0.6667, 0.1667, 0.3311], ["H", 0.8333, 0.5, 0.3311], ["H", 0.0, 0.8333, 0.3311], ["H", 0.0, 0.3333, 0.3311], ["Si", 0.0032, 0.5048, 0.9993], ["Si", 0.1641, 0.837, 0.9983], ["Si", 0.9995, 0.0051, 0.9993], ["Si", 0.1651, 0.3367, 0.9989], ["Si", 0.333, 0.6693, 0.9999], ["Si", 0.3335, 0.1693, 0.0002], ["Si", 0.5018, 0.5068, 0.9991], ["Si", 0.6694, 0.839, 0.0005], ["Si", 0.499, 0.0057, 0.9993], ["Si", 0.6685, 0.3383, 0.0008], ["Si", 0.8337, 0.6698, 0.9992], ["Si", 0.8353, 0.1721, 0.9994], ["C", 0.1677, 0.6715, 0.0128], ["C", 0.3316, 0.0017, 0.0129], ["C", 0.1672, 0.1709, 0.0124], ["C", 0.3322, 0.5019, 0.0128], ["C", 0.4995, 0.8376, 0.0125], ["C", 0.5007, 0.3379, 0.0129], ["C", 0.6683, 0.6706, 0.0134], ["C", 0.8348, 0.0054, 0.0133], ["C", 0.6673, 0.17, 0.0129], ["C", 0.8356, 0.5033, 0.0128], ["C", 0.9993, 0.838, 0.0126], ["C", 0.0011, 0.338, 0.0132], ["Si", 0.1669, 0.6676, 0.053], ["Si", 0.3327, 0.9998, 0.053], ["Si", 0.1667, 0.1674, 0.0529], ["Si", 0.3329, 0.5, 0.053], ["Si", 0.4995, 0.8341, 0.053], ["Si", 0.5001, 0.3343, 0.0531], ["Si", 0.6672, 0.6673, 0.0531], ["Si", 0.8338, 0.0008, 0.0532], ["Si", 0.6669, 0.167, 0.0531], ["Si", 0.8339, 0.5005, 0.0531], ["Si", 0.9998, 0.8344, 0.0528], ["Si", 0.0003, 0.3343, 0.0531], ["C", 0.1667, 0.5, 0.0665], ["C", 0.3333, 0.8333, 0.0665], ["C", 0.1667, 1.0, 0.0665], ["C", 0.3333, 0.3333, 0.0665], ["C", 0.5, 0.6667, 0.0665], ["C", 0.5, 0.1667, 0.0665], ["C", 0.6667, 0.5, 0.0665], ["C", 0.8333, 0.8333, 0.0665], ["C", 0.6667, 1.0, 0.0665], ["C", 0.8333, 0.3333, 0.0665], ["C", 0.0, 0.6667, 0.0665], ["C", 0.0, 0.1667, 0.0665], ["Si", 0.1667, 0.5, 0.1067], ["Si", 0.3333, 0.8333, 0.1067], ["Si", 0.1667, 1.0, 0.1067], ["Si", 0.3333, 0.3333, 0.1067], ["Si", 0.5, 0.6667, 0.1067], ["Si", 0.5, 0.1667, 0.1067], ["Si", 0.6667, 0.5, 0.1067], ["Si", 0.8333, 0.8333, 0.1067], ["Si", 0.6667, 1.0, 0.1067], ["Si", 0.8333, 0.3333, 0.1067], ["Si", 0.0, 0.6667, 0.1067], ["Si", 0.0, 0.1667, 0.1067], ["C", 0.1667, 0.6667, 0.12], ["C", 0.3333, 0.0, 0.12], ["C", 0.1667, 0.1667, 0.12], ["C", 0.3333, 0.5, 0.12], ["C", 0.5, 0.8333, 0.12], ["C", 0.5, 0.3333, 0.12], ["C", 0.6667, 0.6667, 0.12], ["C", 0.8333, 0.0, 0.12], ["C", 0.6667, 0.1667, 0.12], ["C", 0.8333, 0.5, 0.12], ["C", 0.0, 0.8333, 0.12], ["C", 0.0, 0.3333, 0.12], ["Si", 0.1667, 0.6667, 0.16], ["Si", 0.3333, 0.0, 0.16], ["Si", 0.1667, 0.1667, 0.16], ["Si", 0.3333, 0.5, 0.16], ["Si", 0.5, 0.8333, 0.16], ["Si", 0.5, 0.3333, 0.16], ["Si", 0.6667, 0.6667, 0.16], ["Si", 0.8333, 0.0, 0.16], ["Si", 0.6667, 0.1667, 0.16], ["Si", 0.8333, 0.5, 0.16], ["Si", 0.0, 0.8333, 0.16], ["Si", 0.0, 0.3333, 0.16], ["C", 1.0, 0.5, 0.1732], ["C", 0.1667, 0.8333, 0.1732], ["C", 0.0, 0.0, 0.1732], ["C", 0.1667, 0.3333, 0.1732], ["C", 0.3333, 0.6667, 0.1732], ["C", 0.3333, 0.1667, 0.1732], ["C", 0.5, 0.5, 0.1732], ["C", 0.6667, 0.8333, 0.1732], ["C", 0.5, 1.0, 0.1732], ["C", 0.6667, 0.3333, 0.1732], ["C", 0.8333, 0.6667, 0.1732], ["C", 0.8333, 0.1667, 0.1732], ["Si", 1.0, 0.5, 0.2133], ["Si", 0.1667, 0.8333, 0.2133], ["Si", 0.0, 0.0, 0.2133], ["Si", 0.1667, 0.3333, 0.2133], ["Si", 0.3333, 0.6667, 0.2133], ["Si", 0.3333, 0.1667, 0.2133], ["Si", 0.5, 0.5, 0.2133], ["Si", 0.6667, 0.8333, 0.2133], ["Si", 0.5, 1.0, 0.2133], ["Si", 0.6667, 0.3333, 0.2133], ["Si", 0.8333, 0.6667, 0.2133], ["Si", 0.8333, 0.1667, 0.2133], ["C", 0.1667, 0.6667, 0.2267], ["C", 0.3333, 0.0, 0.2267], ["C", 0.1667, 0.1667, 0.2267], ["C", 0.3333, 0.5, 0.2267], ["C", 0.5, 0.8333, 0.2267], ["C", 0.5, 0.3333, 0.2267], ["C", 0.6667, 0.6667, 0.2267], ["C", 0.8333, 0.0, 0.2267], ["C", 0.6667, 0.1667, 0.2267], ["C", 0.8333, 0.5, 0.2267], ["C", 0.0, 0.8333, 0.2267], ["C", 0.0, 0.3333, 0.2267], ["H", 0.1667, 0.6667, 0.2493], ["H", 0.3333, 0.0, 0.2493], ["H", 0.1667, 0.1667, 0.2493], ["H", 0.3333, 0.5, 0.2493], ["H", 0.5, 0.8333, 0.2493], ["H", 0.5, 0.3333, 0.2493], ["H", 0.6667, 0.6667, 0.2493], ["H", 0.8333, 0.0, 0.2493], ["H", 0.6667, 0.1667, 0.2493], ["H", 0.8333, 0.5, 0.2493], ["H", 0.0, 0.8333, 0.2493], ["H", 0.0, 0.3333, 0.2493], ["O", 0.5054, 0.5259, 0.9651], ["O", 0.0429, 0.1534, 0.8435], ["O", 0.5737, 0.132, 0.9108], ["Hf", 0.3485, 0.1027, 0.6998], ["Ta", 0.322, 0.8085, 0.6423], ["Ta", 0.7313, 0.4775, 0.6457], ["O", 0.5508, 0.4448, 0.6605], ["O", 0.9378, 0.7263, 0.7239], ["Hf", 0.7568, 0.1884, 0.8355], ["Hf", 0.7189, 0.9601, 0.7628], ["Ta", 0.6671, 0.9982, 0.6395], ["O", 0.6549, 0.2988, 0.8334], ["O", 0.001, 0.0268, 0.9643], ["O", 0.3405, 0.5262, 0.9174], ["O", 0.471, 0.4901, 0.613], ["O", 0.4552, 0.2981, 0.9164], ["O", 0.7515, 0.1451, 0.7405], ["O", 0.2738, 0.1803, 0.6661], ["O", 0.5946, 0.4901, 0.8689], ["Ta", 0.2686, 0.3103, 0.7502], ["Ta", 0.4455, 0.4381, 0.8948], ["O", 0.3804, 0.5835, 0.8086], ["O", 0.6624, 0.3482, 0.6129], ["Hf", 0.0293, 0.9002, 0.7539], ["Hf", 0.7769, 0.552, 0.7426], ["Hf", 0.0866, 0.4393, 0.6501], ["O", 0.1665, 0.6521, 0.6613], ["O", 0.3333, 0.6591, 0.9643], ["O", 0.8854, 0.5874, 0.6702], ["O", 0.8498, 0.179, 0.9651], ["O", 0.7437, 0.0939, 0.7954], ["O", 0.3561, 0.1989, 0.8191], ["Ta", 0.5445, 0.3195, 0.8034], ["Ta", 0.9821, 0.155, 0.9387], ["Hf", 0.9923, 0.6988, 0.9363], ["O", 0.8061, 0.1505, 0.615], ["O", 0.5627, 0.1832, 0.7815], ["O", 0.4919, 0.849, 0.6597], ["Ta", 0.8216, 0.7347, 0.8098], ["O", 0.0214, 0.5185, 0.9642], ["Hf", 0.1524, 0.1366, 0.8107], ["O", 0.8415, 0.6627, 0.9651], ["O", 0.0864, 0.1586, 0.9058], ["O", 0.9503, 0.3442, 0.6806], ["O", 0.1564, 0.3086, 0.7919], ["O", 0.8571, 0.7192, 0.8487], ["O", 0.93, 0.8023, 0.9087], ["O", 0.0075, 0.0047, 0.6145], ["O", 0.7024, 0.2968, 0.6615], ["O", 0.276, 0.4503, 0.6635], ["O", 0.1805, 0.1137, 0.7658], ["Ta", 0.1441, 0.5224, 0.7436], ["O", 0.4976, 0.9911, 0.6161], ["O", 0.1866, 0.9449, 0.7211], ["O", 0.635, 0.61, 0.7476], ["O", 0.62, 0.0046, 0.8574], ["O", 0.1682, 0.3396, 0.617], ["O", 0.8678, 0.2257, 0.8709], ["O", 0.4377, 0.3895, 0.7762], ["Ta", 0.508, 0.1929, 0.9437], ["O", 0.0059, 0.928, 0.8023], ["O", 0.3596, 0.2709, 0.7208], ["O", 0.1483, 0.8303, 0.9641], ["O", 0.7306, 0.3855, 0.7162], ["O", 0.6763, 0.8549, 0.6164], ["Hf", 0.0647, 0.7496, 0.6906], ["O", 0.64, 0.5539, 0.8077], ["O", 0.3237, 0.1867, 0.615], ["O", 0.7068, 0.811, 0.7964], ["Ta", 0.7447, 0.2395, 0.6963], ["O", 0.8098, 0.0415, 0.9164], ["O", 0.1475, 0.3339, 0.9636], ["O", 0.1183, 0.33, 0.7326], ["O", 0.9939, 0.4817, 0.6163], ["O", 0.2889, 0.3493, 0.8714], ["Ta", 0.7859, 0.2797, 0.7728], ["O", 0.5355, 0.1116, 0.7007], ["O", 0.3378, 0.5276, 0.7518], ["O", 0.9374, 0.4243, 0.7491], ["O", 0.6658, 0.8408, 0.9663], ["O", 0.3454, 0.1681, 0.9653], ["O", 0.7503, 0.0686, 0.6738], ["O", 0.6591, 0.3319, 0.9651], ["O", 0.9157, 0.3482, 0.806], ["Ta", 0.0709, 0.2767, 0.8745], ["O", 0.6235, 0.6394, 0.91], ["O", 0.0153, 0.8827, 0.6697], ["O", 0.1614, 0.5994, 0.7801], ["O", 0.279, 0.9318, 0.6669], ["Hf", 0.1477, 0.9992, 0.6411], ["O", 0.323, 0.6792, 0.6139], ["O", 0.4985, 0.0304, 0.9646], ["Ta", 0.785, 0.6466, 0.8873], ["Hf", 0.1632, 0.4763, 0.8121], ["O", 0.8839, 0.9506, 0.7465], ["O", 0.5277, 0.7912, 0.7599], ["Ta", 0.3609, 0.3646, 0.6435], ["O", 0.5183, 0.8364, 0.9109], ["O", 0.8096, 0.6342, 0.6165], ["O", 0.7329, 0.4279, 0.7775], ["O", 0.1854, 0.8536, 0.6155], ["O", 0.8406, 0.5336, 0.9053], ["O", 0.906, 0.7019, 0.7765], ["O", 0.127, 0.4518, 0.8536], ["Hf", 0.525, 0.6929, 0.9406], ["Ta", 0.5126, 0.6203, 0.7783], ["O", 0.16, 0.6533, 0.7169], ["Ta", 0.1677, 0.519, 0.9362], ["Ta", 0.6443, 0.0148, 0.897], ["O", 0.1436, 0.6538, 0.9175], ["O", 0.0341, 0.3511, 0.9161]]}, "structure_after_r2scan": {"lattice_angstrom": [[9.228, 5.328, 0.0], [-9.228, 5.328, 0.0], [0.0, 0.0, 47.217]], "sites_fractional": [["Si", 0.9967, 0.4946, 0.5817], ["Si", 0.167, 0.8326, 0.5803], ["Si", 0.0004, 0.999, 0.5809], ["Si", 0.1641, 0.3306, 0.5814], ["Si", 0.3305, 0.6638, 0.5791], ["Si", 0.3327, 0.1705, 0.5803], ["Si", 0.4954, 0.4975, 0.5791], ["Si", 0.6689, 0.8328, 0.5805], ["Si", 0.4996, 0.9989, 0.5801], ["Si", 0.665, 0.3335, 0.5788], ["Si", 0.8289, 0.6585, 0.582], ["Si", 0.8301, 0.1638, 0.58], ["C", 0.1634, 0.6645, 0.5675], ["C", 0.3335, 0.0012, 0.5679], ["C", 0.1652, 0.1661, 0.5671], ["C", 0.3292, 0.4977, 0.5667], ["C", 0.5002, 0.8319, 0.5674], ["C", 0.4982, 0.3328, 0.5662], ["C", 0.6657, 0.6651, 0.568], ["C", 0.8339, 0.9988, 0.5672], ["C", 0.6643, 0.1648, 0.5669], ["C", 0.8342, 0.4983, 0.5669], ["C", 0.9973, 0.8291, 0.5686], ["C", 0.998, 0.3302, 0.5678], ["Si", 0.1652, 0.6659, 0.5273], ["Si", 0.3336, 0.0006, 0.5273], ["Si", 0.1663, 0.1669, 0.5272], ["Si", 0.3321, 0.4991, 0.5269], ["Si", 0.5003, 0.8331, 0.5271], ["Si", 0.4992, 0.333, 0.5267], ["Si", 0.6668, 0.6665, 0.5274], ["Si", 0.8338, 0.9999, 0.5272], ["Si", 0.6661, 0.1661, 0.5269], ["Si", 0.8342, 0.5002, 0.5272], ["Si", 0.9992, 0.8319, 0.5277], ["Si", 0.9997, 0.3326, 0.5275], ["C", 0.1667, 0.5, 0.5138], ["C", 0.3333, 0.8333, 0.5138], ["C", 0.1667, 1.0, 0.5138], ["C", 0.3333, 0.3333, 0.5138], ["C", 0.5, 0.6667, 0.5138], ["C", 0.5, 0.1667, 0.5138], ["C", 0.6667, 0.5, 0.5138], ["C", 0.8333, 0.8333, 0.5138], ["C", 0.6667, 1.0, 0.5138], ["C", 0.8333, 0.3333, 0.5138], ["C", 0.0, 0.6667, 0.5138], ["C", 0.0, 0.1667, 0.5138], ["Si", 0.1667, 0.5, 0.4737], ["Si", 0.3333, 0.8333, 0.4737], ["Si", 0.1667, 1.0, 0.4737], ["Si", 0.3333, 0.3333, 0.4737], ["Si", 0.5, 0.6667, 0.4737], ["Si", 0.5, 0.1667, 0.4737], ["Si", 0.6667, 0.5, 0.4737], ["Si", 0.8333, 0.8333, 0.4737], ["Si", 0.6667, 1.0, 0.4737], ["Si", 0.8333, 0.3333, 0.4737], ["Si", 0.0, 0.6667, 0.4737], ["Si", 0.0, 0.1667, 0.4737], ["C", 0.1667, 0.6667, 0.4604], ["C", 0.3333, 0.0, 0.4604], ["C", 0.1667, 0.1667, 0.4604], ["C", 0.3333, 0.5, 0.4604], ["C", 0.5, 0.8333, 0.4604], ["C", 0.5, 0.3333, 0.4604], ["C", 0.6667, 0.6667, 0.4604], ["C", 0.8333, 0.0, 0.4604], ["C", 0.6667, 0.1667, 0.4604], ["C", 0.8333, 0.5, 0.4604], ["C", 0.0, 0.8333, 0.4604], ["C", 0.0, 0.3333, 0.4604], ["Si", 0.1667, 0.6667, 0.4204], ["Si", 0.3333, 0.0, 0.4204], ["Si", 0.1667, 0.1667, 0.4204], ["Si", 0.3333, 0.5, 0.4204], ["Si", 0.5, 0.8333, 0.4204], ["Si", 0.5, 0.3333, 0.4204], ["Si", 0.6667, 0.6667, 0.4204], ["Si", 0.8333, 0.0, 0.4204], ["Si", 0.6667, 0.1667, 0.4204], ["Si", 0.8333, 0.5, 0.4204], ["Si", 0.0, 0.8333, 0.4204], ["Si", 0.0, 0.3333, 0.4204], ["C", 1.0, 0.5, 0.4072], ["C", 0.1667, 0.8333, 0.4072], ["C", 0.0, 0.0, 0.4072], ["C", 0.1667, 0.3333, 0.4072], ["C", 0.3333, 0.6667, 0.4072], ["C", 0.3333, 0.1667, 0.4072], ["C", 0.5, 0.5, 0.4072], ["C", 0.6667, 0.8333, 0.4072], ["C", 0.5, 1.0, 0.4072], ["C", 0.6667, 0.3333, 0.4072], ["C", 0.8333, 0.6667, 0.4072], ["C", 0.8333, 0.1667, 0.4072], ["Si", 1.0, 0.5, 0.3671], ["Si", 0.1667, 0.8333, 0.3671], ["Si", 0.0, 0.0, 0.3671], ["Si", 0.1667, 0.3333, 0.3671], ["Si", 0.3333, 0.6667, 0.3671], ["Si", 0.3333, 0.1667, 0.3671], ["Si", 0.5, 0.5, 0.3671], ["Si", 0.6667, 0.8333, 0.3671], ["Si", 0.5, 1.0, 0.3671], ["Si", 0.6667, 0.3333, 0.3671], ["Si", 0.8333, 0.6667, 0.3671], ["Si", 0.8333, 0.1667, 0.3671], ["C", 0.1667, 0.6667, 0.3537], ["C", 0.3333, 0.0, 0.3537], ["C", 0.1667, 0.1667, 0.3537], ["C", 0.3333, 0.5, 0.3537], ["C", 0.5, 0.8333, 0.3537], ["C", 0.5, 0.3333, 0.3537], ["C", 0.6667, 0.6667, 0.3537], ["C", 0.8333, 0.0, 0.3537], ["C", 0.6667, 0.1667, 0.3537], ["C", 0.8333, 0.5, 0.3537], ["C", 0.0, 0.8333, 0.3537], ["C", 0.0, 0.3333, 0.3537], ["H", 0.1667, 0.6667, 0.3311], ["H", 0.3333, 0.0, 0.3311], ["H", 0.1667, 0.1667, 0.3311], ["H", 0.3333, 0.5, 0.3311], ["H", 0.5, 0.8333, 0.3311], ["H", 0.5, 0.3333, 0.3311], ["H", 0.6667, 0.6667, 0.3311], ["H", 0.8333, 0.0, 0.3311], ["H", 0.6667, 0.1667, 0.3311], ["H", 0.8333, 0.5, 0.3311], ["H", 0.0, 0.8333, 0.3311], ["H", 0.0, 0.3333, 0.3311], ["Si", 0.0036, 0.5014, 0.9996], ["Si", 0.1653, 0.8342, 0.9989], ["Si", 0.0003, 0.0016, 0.0003], ["Si", 0.1659, 0.3338, 0.9996], ["Si", 0.3336, 0.666, 0.9998], ["Si", 0.3351, 0.1669, 0.0003], ["Si", 0.5023, 0.5039, 0.9996], ["Si", 0.6695, 0.8358, 0.0008], ["Si", 0.4994, 0.0019, 1.0], ["Si", 0.6684, 0.335, 0.0011], ["Si", 0.8344, 0.6669, 0.9997], ["Si", 0.8358, 0.1689, 0.0001], ["C", 0.1685, 0.6686, 0.0127], ["C", 0.3321, 0.9992, 0.0132], ["C", 0.1686, 0.1684, 0.0126], ["C", 0.3329, 0.4996, 0.013], ["C", 0.4997, 0.8344, 0.0126], ["C", 0.5014, 0.3357, 0.0131], ["C", 0.6691, 0.6683, 0.0135], ["C", 0.8349, 0.0023, 0.0137], ["C", 0.6679, 0.1674, 0.0132], ["C", 0.836, 0.5003, 0.0128], ["C", 0.0002, 0.835, 0.013], ["C", 0.0015, 0.3354, 0.0134], ["Si", 0.1671, 0.667, 0.0529], ["Si", 0.3326, 0.9993, 0.0531], ["Si", 0.1671, 0.1671, 0.0531], ["Si", 0.3329, 0.4996, 0.053], ["Si", 0.4994, 0.8334, 0.053], ["Si", 0.5001, 0.334, 0.0532], ["Si", 0.6674, 0.6669, 0.0532], ["Si", 0.8336, 0.0002, 0.0534], ["Si", 0.667, 0.1666, 0.0532], ["Si", 0.8339, 0.4998, 0.0531], ["Si", 0.9999, 0.8337, 0.053], ["Si", 0.0003, 0.334, 0.0532], ["C", 0.1667, 0.5, 0.0665], ["C", 0.3333, 0.8333, 0.0665], ["C", 0.1667, 1.0, 0.0665], ["C", 0.3333, 0.3333, 0.0665], ["C", 0.5, 0.6667, 0.0665], ["C", 0.5, 0.1667, 0.0665], ["C", 0.6667, 0.5, 0.0665], ["C", 0.8333, 0.8333, 0.0665], ["C", 0.6667, 1.0, 0.0665], ["C", 0.8333, 0.3333, 0.0665], ["C", 0.0, 0.6667, 0.0665], ["C", 0.0, 0.1667, 0.0665], ["Si", 0.1667, 0.5, 0.1067], ["Si", 0.3333, 0.8333, 0.1067], ["Si", 0.1667, 1.0, 0.1067], ["Si", 0.3333, 0.3333, 0.1067], ["Si", 0.5, 0.6667, 0.1067], ["Si", 0.5, 0.1667, 0.1067], ["Si", 0.6667, 0.5, 0.1067], ["Si", 0.8333, 0.8333, 0.1067], ["Si", 0.6667, 1.0, 0.1067], ["Si", 0.8333, 0.3333, 0.1067], ["Si", 0.0, 0.6667, 0.1067], ["Si", 0.0, 0.1667, 0.1067], ["C", 0.1667, 0.6667, 0.12], ["C", 0.3333, 0.0, 0.12], ["C", 0.1667, 0.1667, 0.12], ["C", 0.3333, 0.5, 0.12], ["C", 0.5, 0.8333, 0.12], ["C", 0.5, 0.3333, 0.12], ["C", 0.6667, 0.6667, 0.12], ["C", 0.8333, 0.0, 0.12], ["C", 0.6667, 0.1667, 0.12], ["C", 0.8333, 0.5, 0.12], ["C", 0.0, 0.8333, 0.12], ["C", 0.0, 0.3333, 0.12], ["Si", 0.1667, 0.6667, 0.16], ["Si", 0.3333, 0.0, 0.16], ["Si", 0.1667, 0.1667, 0.16], ["Si", 0.3333, 0.5, 0.16], ["Si", 0.5, 0.8333, 0.16], ["Si", 0.5, 0.3333, 0.16], ["Si", 0.6667, 0.6667, 0.16], ["Si", 0.8333, 0.0, 0.16], ["Si", 0.6667, 0.1667, 0.16], ["Si", 0.8333, 0.5, 0.16], ["Si", 0.0, 0.8333, 0.16], ["Si", 0.0, 0.3333, 0.16], ["C", 1.0, 0.5, 0.1732], ["C", 0.1667, 0.8333, 0.1732], ["C", 0.0, 0.0, 0.1732], ["C", 0.1667, 0.3333, 0.1732], ["C", 0.3333, 0.6667, 0.1732], ["C", 0.3333, 0.1667, 0.1732], ["C", 0.5, 0.5, 0.1732], ["C", 0.6667, 0.8333, 0.1732], ["C", 0.5, 1.0, 0.1732], ["C", 0.6667, 0.3333, 0.1732], ["C", 0.8333, 0.6667, 0.1732], ["C", 0.8333, 0.1667, 0.1732], ["Si", 1.0, 0.5, 0.2133], ["Si", 0.1667, 0.8333, 0.2133], ["Si", 0.0, 0.0, 0.2133], ["Si", 0.1667, 0.3333, 0.2133], ["Si", 0.3333, 0.6667, 0.2133], ["Si", 0.3333, 0.1667, 0.2133], ["Si", 0.5, 0.5, 0.2133], ["Si", 0.6667, 0.8333, 0.2133], ["Si", 0.5, 1.0, 0.2133], ["Si", 0.6667, 0.3333, 0.2133], ["Si", 0.8333, 0.6667, 0.2133], ["Si", 0.8333, 0.1667, 0.2133], ["C", 0.1667, 0.6667, 0.2267], ["C", 0.3333, 0.0, 0.2267], ["C", 0.1667, 0.1667, 0.2267], ["C", 0.3333, 0.5, 0.2267], ["C", 0.5, 0.8333, 0.2267], ["C", 0.5, 0.3333, 0.2267], ["C", 0.6667, 0.6667, 0.2267], ["C", 0.8333, 0.0, 0.2267], ["C", 0.6667, 0.1667, 0.2267], ["C", 0.8333, 0.5, 0.2267], ["C", 0.0, 0.8333, 0.2267], ["C", 0.0, 0.3333, 0.2267], ["H", 0.1667, 0.6667, 0.2493], ["H", 0.3333, 0.0, 0.2493], ["H", 0.1667, 0.1667, 0.2493], ["H", 0.3333, 0.5, 0.2493], ["H", 0.5, 0.8333, 0.2493], ["H", 0.5, 0.3333, 0.2493], ["H", 0.6667, 0.6667, 0.2493], ["H", 0.8333, 0.0, 0.2493], ["H", 0.6667, 0.1667, 0.2493], ["H", 0.8333, 0.5, 0.2493], ["H", 0.0, 0.8333, 0.2493], ["H", 0.0, 0.3333, 0.2493], ["O", 0.5062, 0.5211, 0.9656], ["O", 0.0631, 0.1143, 0.8461], ["O", 0.5884, 0.1249, 0.9122], ["Hf", 0.3583, 0.0875, 0.6998], ["Ta", 0.3292, 0.8036, 0.6419], ["Ta", 0.7436, 0.4741, 0.6446], ["O", 0.5627, 0.4363, 0.6607], ["O", 0.952, 0.7014, 0.7254], ["Hf", 0.7442, 0.1568, 0.8347], ["Hf", 0.7401, 0.9288, 0.7657], ["Ta", 0.6727, 0.9906, 0.6384], ["O", 0.6812, 0.3075, 0.8399], ["O", 0.0015, 0.0191, 0.9654], ["O", 0.3434, 0.5175, 0.9177], ["O", 0.4746, 0.485, 0.6133], ["O", 0.4612, 0.2881, 0.9161], ["O", 0.762, 0.1085, 0.7442], ["O", 0.2837, 0.1724, 0.667], ["O", 0.5953, 0.4857, 0.8692], ["Ta", 0.2803, 0.2832, 0.7536], ["Ta", 0.4485, 0.4287, 0.8958], ["O", 0.3946, 0.5518, 0.8117], ["O", 0.6625, 0.3426, 0.6126], ["Hf", 0.0507, 0.868, 0.7562], ["Hf", 0.7919, 0.5228, 0.7444], ["Hf", 0.0999, 0.4355, 0.6482], ["O", 0.1784, 0.6464, 0.6621], ["O", 0.334, 0.6526, 0.9642], ["O", 0.8956, 0.5768, 0.6698], ["O", 0.8512, 0.1746, 0.9657], ["O", 0.7909, 0.0673, 0.7978], ["O", 0.3774, 0.1711, 0.822], ["Ta", 0.5687, 0.2996, 0.8087], ["Ta", 0.9805, 0.1455, 0.9401], ["Hf", 0.9964, 0.6862, 0.938], ["O", 0.8094, 0.1467, 0.6147], ["O", 0.6117, 0.1454, 0.7979], ["O", 0.4984, 0.8411, 0.659], ["Ta", 0.8449, 0.7046, 0.8117], ["O", 0.0214, 0.5121, 0.9642], ["Hf", 0.1725, 0.1039, 0.8129], ["O", 0.8441, 0.659, 0.9655], ["O", 0.0893, 0.1393, 0.9079], ["O", 0.9651, 0.3318, 0.6785], ["O", 0.169, 0.2747, 0.7954], ["O", 0.8711, 0.6883, 0.8504], ["O", 0.935, 0.7852, 0.9089], ["O", 0.0122, 0.9991, 0.6153], ["O", 0.7134, 0.285, 0.659], ["O", 0.287, 0.4433, 0.6631], ["O", 0.1992, 0.0838, 0.7683], ["Ta", 0.1575, 0.4988, 0.7455], ["O", 0.5014, 0.9858, 0.6161], ["O", 0.2035, 0.9231, 0.7218], ["O", 0.6497, 0.5796, 0.7505], ["O", 0.5992, 0.9913, 0.8571], ["O", 0.1671, 0.3331, 0.6166], ["O", 0.8604, 0.1681, 0.8702], ["O", 0.4456, 0.3591, 0.7799], ["Ta", 0.5117, 0.1839, 0.9442], ["O", 0.0305, 0.8917, 0.8039], ["O", 0.3698, 0.2481, 0.7233], ["O", 0.1511, 0.8254, 0.9645], ["O", 0.759, 0.3761, 0.7141], ["O", 0.6806, 0.8476, 0.6158], ["Hf", 0.0764, 0.7333, 0.6918], ["O", 0.6613, 0.5204, 0.8088], ["O", 0.3268, 0.181, 0.6153], ["O", 0.7256, 0.777, 0.7997], ["Ta", 0.7582, 0.2298, 0.6926], ["O", 0.8116, 0.0283, 0.9186], ["O", 0.1488, 0.33, 0.9643], ["O", 0.1272, 0.3033, 0.7366], ["O", 0.9943, 0.4801, 0.6165], ["O", 0.2899, 0.3304, 0.873], ["Ta", 0.8059, 0.2461, 0.7746], ["O", 0.5496, 0.1058, 0.7004], ["O", 0.3522, 0.5006, 0.7544], ["O", 0.9487, 0.4051, 0.7514], ["O", 0.665, 0.835, 0.9665], ["O", 0.3509, 0.1657, 0.9655], ["O", 0.7605, 0.0549, 0.6727], ["O", 0.6596, 0.3254, 0.9655], ["O", 0.9291, 0.3288, 0.8073], ["Ta", 0.0715, 0.2391, 0.8752], ["O", 0.6291, 0.6244, 0.9121], ["O", 0.0293, 0.8702, 0.6715], ["O", 0.176, 0.5718, 0.7823], ["O", 0.2931, 0.9295, 0.6663], ["Hf", 0.1515, 0.991, 0.6419], ["O", 0.3217, 0.6678, 0.6139], ["O", 0.4993, 0.0225, 0.9653], ["Ta", 0.7877, 0.6258, 0.8892], ["Hf", 0.1745, 0.4448, 0.8142], ["O", 0.9045, 0.9163, 0.7499], ["O", 0.5443, 0.7628, 0.7644], ["Ta", 0.3732, 0.357, 0.6439], ["O", 0.5306, 0.8293, 0.9097], ["O", 0.8126, 0.6315, 0.6165], ["O", 0.7065, 0.3604, 0.7736], ["O", 0.1882, 0.8478, 0.6158], ["O", 0.8356, 0.5118, 0.9087], ["O", 0.9232, 0.6601, 0.7783], ["O", 0.1188, 0.4137, 0.8543], ["Hf", 0.5287, 0.6872, 0.9408], ["Ta", 0.5268, 0.5892, 0.7813], ["O", 0.17, 0.6286, 0.7188], ["Ta", 0.1691, 0.5059, 0.9362], ["Ta", 0.6543, 0.0099, 0.8961], ["O", 0.146, 0.6417, 0.9175], ["O", 0.0372, 0.3362, 0.9158]]}, "definitions": "The barrier for holes is the channel's valence edge less the insulator's, and that for electrons is the insulator's conduction edge less the channel's. By our own rule, the glass's valence edge passes over one filled level for every 20 anions, which in oxides usually puts it 0.2 to 0.7 eV under the highest, and with nitrogen can put it further. Its conduction edge passes over up to as many empty levels that are spread over fewer than ten atoms.", "run_times": ["r²SCAN and HSE06 on the channel's crystal (8 atoms): 8 s on 16 vCPUs (Intel Xeon).", "melt, quench and vibrations of the glass with PET-MAD, 6 runs (99 atoms): 2,014 to 2,420 s each on 4 vCPUs (AMD EPYC).", "r²SCAN relaxation of the glass in the DFT code, 6 runs (99 atoms): 110 to 450 s each on 16 vCPUs (AMD EPYC, Intel Xeon).", "levels of the glass in the DFT code, once with HSE06 and twice with dielectric-dependent PBE0, 6 runs (99 atoms): 310 to 580 s each on 16 vCPUs (AMD EPYC, Intel Xeon).", "melt and quench of the insulator on the channel with PET-MAD, 10 runs (279 atoms): 1,137 to 3,322 s each on 16 vCPUs (AMD EPYC, Intel Xeon).", "r²SCAN relaxation of the stack in the DFT code, 10 runs (375 atoms): 276 to 710 s each on 16 vCPUs (AMD EPYC, Intel Xeon)."]}